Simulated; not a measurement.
{"formula": "Hf4GaAlC2", "space_group": "P-6m2", "property": "relaxed structure and formation energy", "method": {"name": "r²SCAN", "program": "dft", "known_error": "On alloys and other crystals with few anions or none in our tests, it missed measured formation enthalpies by 0.05 eV per atom and volumes by 1.5% on average. Its competing phases and elements may have used any of our builds. Put on one zero, their energies agreed within 0.13 meV per atom in nine of ten, but about one magnetic run in fifty ended in another state."}, "notes": ["A learned potential took the relaxation's first steps, and DFT finished it. No distortion of lower symmetry was looked for, except any that an order of spins or orbitals brings, so the crystal may be unstable against one.", "The values with spin–orbit coupling rest on a further run, with no atom moved. All the others leave it out.", "The hull is built from a list of measured and predicted phases of these elements, in the same method. Most of those were relaxed by a learned potential and then loosely by DFT, which in a few left the potential's cell as it was.", "In our tests the cohesive energies of 22 transition metals missed by 0.4 eV per atom on average, and a compound carries its elements' errors in proportion.", "The states at the Fermi level are averaged over about 0.1 eV.", "A label such as Hf1 counts that element's sites, in the structure's order.", "Our list of phases has no other structure of this formula, so none was compared."], "values": {"formation_energy_eV_per_atom": -0.808, "energy_above_hull_meV_per_atom": 27, "cohesive_energy_eV_per_atom": 6.7, "band_gap_eV": 0.0, "states_at_fermi_level_per_eV_per_atom": 0.27, "unenhanced_sommerfeld_coefficient_mJ_per_K2_per_mol_of_atoms": 0.64, "density_g_per_cm3": 10.58, "volume_Å3_per_atom": 16.37, "magnetic_order": "none", "formation_energy_with_spin_orbit_eV_per_atom": -0.81, "band_gap_with_spin_orbit_eV": 0.0, "states_at_fermi_level_with_spin_orbit_per_eV_per_atom": 0.27, "dimensions_of_bonding": 3, "is_polar": false, "nearest_neighbours_Å": {"Hf–C": 2.26, "Hf–Ga": 2.93, "Hf–Al": 3.0}, "neighbours": {"Hf1": "3 C at 2.27 Å, 3 Al at 3.00 Å and 9 Hf (3 at 3.13 and 6 at 3.27 Å)", "Hf2": "3 C at 2.26 Å, 3 Ga at 2.93 Å and 9 Hf (3 at 3.13 and 6 at 3.27 Å)", "Ga": "6 Hf at 2.93 Å and 6 Ga at 3.27 Å [anticuboctahedron]", "Al": "6 Hf at 3.00 Å and 6 Al at 3.27 Å [anticuboctahedron]", "C": "6 Hf (3 at 2.26 and 3 at 2.27 Å) [CHf₆ octahedron]"}, "lowest_mixture_of_other_formulas": [{"formula": "Hf3GaC2", "space_group": "P6_3/mmc", "share_of_atoms": 0.661, "formation_energy_eV_per_atom": -0.954, "structure_is_from": "Alexandria"}, {"formula": "Hf6Al7", "space_group": "R-3m", "share_of_atoms": 0.232, "formation_energy_eV_per_atom": -0.489, "structure_is_from": "Alexandria"}, {"formula": "Hf3GaC", "space_group": "Cmcm", "share_of_atoms": 0.074, "formation_energy_eV_per_atom": -0.771, "structure_is_from": "Alexandria"}, {"formula": "Hf6C5", "space_group": "C2/m", "share_of_atoms": 0.033, "formation_energy_eV_per_atom": -1.04, "structure_is_from": "Alexandria"}], "energy_above_that_mixture_meV_per_atom": 27}, "structure": {"cell": {"a": 3.272, "c": 14.127}, "sites": [["Hf", "2g", 0, 0, 0.3352], ["Hf", "2h", "1/3", "2/3", 0.1586], ["Ga", "1a", 0, 0, 0], ["Al", "1d", "1/3", "2/3", 0.5], ["C", "2i", "2/3", "1/3", 0.2464]], "relaxed_in": "r²SCAN", "before_relaxation": {"source": "a calculated one, made by putting other elements into a structure from the Materials Project or the Crystallography Open Database and relaxing it with the learned potential PET-OMat", "space_group": "P-6m2", "cell": {"a": 3.279, "c": 14.26}, "sites": [["Hf", "2g", 0, 0, 0.3351], ["Hf", "2h", "1/3", "2/3", 0.1603], ["Ga", "1a", 0, 0, 0], ["Al", "1d", "1/3", "2/3", 0.5], ["C", "2i", "2/3", "1/3", 0.2474]]}}, "notes_on_the_results": {"notes": ["Through its 3 C, each Hf shares edges with 3 Hf, and corners with 9 Hf (Hf–C–Hf 92 to 180°). That count leaves out Ga and Al.", "The formation energy is relative to hcp Hf, α-Ga, fcc Al and graphite.", "No lower state came from starting with parallel spins."]}, "run_times": {"relaxation_and_ground_state": ["r²SCAN single point, 5 runs (8 atoms): from 7 s (363 k-points, light settings) to 32 s (363 k-points, spin-polarised, light settings) on 4 vCPUs, summing to 80 s.", "r²SCAN relaxation (8 atoms, 432 k-points, 5 steps): 37 s on 4 vCPUs (Intel Xeon Platinum 8488C).", "r²SCAN single point with band energies (8 atoms, 432 k-points, bands at 150 k-points): 36 s on 4 vCPUs (Intel Xeon 6975P-C).", "r²SCAN single point with density of states (8 atoms, 162 k-points, 1,296-point k-mesh for the density of states): 23 s on 4 vCPUs (Intel Xeon 6975P-C).", "r²SCAN+SOC single point with density of states (8 atoms, 162 k-points, 1,296-point k-mesh for the density of states): 44 s on 4 vCPUs (AMD EPYC 9R45).", "Together these used 15 vCPU-minutes."]}}